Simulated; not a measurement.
{"formula": "TaCrSi", "space_group": "Pnma", "property": "orbital make-up of the electronic states", "method": {"name": "r²SCAN, with Löwdin's projections of the states", "program": "our DFT code", "known_error": "In our tests on 61 crystals, our DFT code and VASP agreed within 0.05 eV on a centre and 1 point on a share nine times in ten, but another choice of orbitals often changes a share by 10 to 60% of itself, and typically moves a centre by 0.1 eV, or by 0.3 for an early metal's d and 0.7 for a metal's p."}, "notes": ["Our DFT code projects the states on free atoms' orbitals, made orthogonal by Löwdin's method, and our own script averages over energy, so counts and shares are approximate.", "A shell's centre is the mean energy of the middle 80% of its filled states, over all its element's atoms, and its marks are the means around their 10% and 90% points. Its count includes its share of the bonds, so a formally empty shell has one too.", "Energies are from the Fermi level, and states are counted down to −17 eV. A shell may have gaps between its marks, so its centre is a mean and needn't be a level. Weight in a distant band can pull a mark far out, and the centre too.", "Densities of states are of both spins, and are converged to about 5%, except beside narrow peaks and in dips. Those at the Fermi level are averaged over about 0.1 eV, so beside a steep edge they take in its tail.", "The rest of the states lies in shells that aren't named, such as most elements' outer s, or in no orbital, as between the atoms. Most metals' empty p shells aren't projected on, so their neighbours' counts and shares take in part of that weight.", "These states are calculated without spin–orbit coupling, which would split Ta 5d.", "The remaining notes are on the crystal's structure and ground state.", "r²SCAN can give a metal moments that are too large, or that the real one lacks, and can choose the wrong order."], "structure": {"cell": {"a": 6.246, "b": 3.675, "c": 7.53}, "sites": [["Ta", "4c", 0.0343, 0.25, 0.1731], ["Cr", "4c", 0.1383, 0.25, 0.5549], ["Si", "4c", 0.2597, 0.25, 0.8639]], "relaxed_in": "r²SCAN", "starting_structure": "a calculated one from the Alexandria database"}, "values": {"filled_shells": {"Ta 5d": {"electrons_per_atom": 4.1, "centre_eV": -2.83, "lower_mark_eV": -6.5, "upper_mark_eV": -0.8}, "Cr 3d": {"electrons_per_atom": 5.1, "centre_eV": -2.36, "lower_mark_eV": -4.8, "upper_mark_eV": -0.8}, "Si 3p": {"electrons_per_atom": 3.0, "centre_eV": -4.04, "lower_mark_eV": -6.2, "upper_mark_eV": -1.8}}, "states_at_the_fermi_level_per_eV_per_atom": 0.22, "mean_states_per_eV_per_atom_in_ranges_from_the_fermi_level": {"−1.5 to 0 eV": 0.6, "−0.3 to 0 eV": 0.22, "0 to 0.3 eV": 0.52, "0 to 1.5 eV": 0.69}, "shares_at_the_fermi_level_percent": {"Cr 3d": 47, "Ta 5d": 40, "Si 3p": 7, "the rest": 7}, "states_at_the_fermi_level_per_eV_per_atom_of_its_element": {"Ta 5d": 0.27, "Cr 3d": 0.32, "Si 3p": 0.044}}, "ground_state": {"method": "r²SCAN", "program": "our DFT code", "energy_above_hull_meV_per_atom": 0, "magnetic_order": "antiferromagnetic"}, "notes_on_the_results": {"notes": ["Within 1.5 eV of the Fermi level the density of states, per eV and atom and averaged over about 0.1 eV, is highest (1.14) at +0.70 eV. It stays above half of that from +0.18 to +1.23 eV. Within 1.5 eV of the Fermi level it is lowest (0.19) at −0.10 eV."]}, "run_times": {"this_property": ["Our DFT code, r²SCAN single point with density of states (12 atoms, 300 k-points, 1,782-point k-mesh for the density of states, spin-polarised): 2.0 min on 16 vCPUs (AMD EPYC)."]}}